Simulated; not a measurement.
{"formula": "La8Ir4Au", "space_group": "R-3m", "property": "electric field gradients and quadrupole couplings", "method": {"name": "r²SCAN", "program": "dft", "known_error": "In our tests on 74 crystals, 83 quadrupole couplings of various elements lay typically 10% from the measured ones, and within 25% four times in five, though small ones can be far off."}, "notes": ["Spin–orbit coupling is left out, which can move the gradients at and beside Ir and Au. In our tests it moved some heavy elements' by next to nothing, and Bi's in Bi₂Se₃ by over half."], "caution": "Some of these results are doubtful; see the notes after them.", "structure": {"cell": {"a": 8.502, "c": 20.875}, "sites": [["La", "6c", 0, 0, 0.2616], ["La", "18h", 0.1655, 0.8345, 0.5943], ["Ir", "3a", 0, 0, 0], ["Ir", "9e", 0.5, 0, 0], ["Au", "3b", 0, 0, 0.5]], "relaxed_in": "r²SCAN", "starting_structure": "a calculated one from the Alexandria database"}, "values": {"sites": null}, "ground_state": {"method": "r²SCAN", "program": "dft", "energy_above_hull_meV_per_atom": 24, "magnetic_order": "none"}, "notes_on_the_results": {"notes": ["The gradients are for atoms at rest. Vzz is the tensor's principal value of largest size, in 10²¹ V/m², and η its asymmetry. C_Q is the size of eQVzz/h, for ¹⁹⁷Au, which has spin 3/2 and Q = +547 mb (Stone, IAEA, INDC(NDS)-0833, 2021). A site's number counts its element's sites in the structure's order. None is given as a value, since a gradient at Au didn't settle.", "The gradient at Au didn't settle, since its Vzz of about −0.69 changes by 0.18 on a coarser mesh of k-points.", "Vzz at other sites: La1 +1.14, La2 −5.96, Ir1 −3.95, Ir2 +4.39. Vzz at Ir1 is unsure, since it changes much with the k-points.", "At another element's site that isn't called unsure, a coarser mesh of k-points may change the gradient by up to a quarter, or by 0.04 × 10²¹ V/m² where it is small."]}, "run_times": {"this_property": ["r²SCAN single point with electric field gradients (13 atoms, 432 k-points, 800 eV cutoff): 57 s on 16 vCPUs (AMD EPYC).", "r²SCAN single point with electric field gradients (13 atoms, 6×6×6 k-mesh, 800 eV cutoff): 2.6 min on 4 vCPUs (AMD EPYC).", "Together these used 26 vCPU-minutes."]}}